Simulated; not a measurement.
{"formula": "BaZn3Sn4O12", "space_group": "Im-3", "property": "spin–orbit splittings at the band edges", "method": {"name": "r²SCAN with spin–orbit coupling", "program": "dft", "known_error": "In our tests on 11 semiconductors with no atom heavier than tellurium, r²SCAN's split-off energies were typically 5% under the measured ones (in Carrier and Wei, arXiv:cond-mat/0403409), while its gaps are usually too narrow, and its spin splittings have had only one test against measurement (Sakano et al., arXiv:1205.3005)."}, "notes": ["The bands, and so the gap, were made self-consistent with spin–orbit coupling, with no atom moved.", "The crystal has an inversion, which with time reversal keeps every level twofold, so no band's spins are split.", "Coordinates of k are in the reciprocal axes of the conventional cell.", "The remaining notes are on the crystal's structure and ground state.", "The gap of an oxide of Zn, Cd, In or tetravalent Sn in r²SCAN is often half the real one."], "structure": {"cell": {"a": 7.794}, "sites": [["Ba", "2a", 0, 0, 0], ["Zn", "6b", 0, 0.5, 0.5], ["Sn", "8c", 0.25, 0.25, 0.25], ["O", "24g", 0, 0.1814, 0.3104]], "relaxed_in": "r²SCAN", "starting_structure": "a calculated one from the Alexandria database"}, "values": {"r²SCAN_gap_without_the_coupling_eV": 1.87, "r²SCAN_gap_with_the_coupling_eV": 1.88, "valence_top_at": "near k = (0.25, 0, 0)", "conduction_bottom_at": "Γ", "valence_spin_splitting_meV": 0, "valence_spin_splitting_coefficient_α_eV_Å": 0, "conduction_spin_splitting_meV": 0, "conduction_spin_splitting_coefficient_α_eV_Å": 0}, "ground_state": {"method": "r²SCAN", "program": "dft", "energy_above_hull_meV_per_atom": 79, "magnetic_order": "none"}, "notes_on_the_results": {"notes": ["Without the coupling, neither edge is a threefold level that lies clear of the other bands, so no split-off energy is given."]}, "run_times": {"this_property": ["r²SCAN+SOC single point with band energies (20 atoms, 32 k-points, with a search for the band edges over many further k-points): 15 s on 16 vCPUs (AMD EPYC)."]}}